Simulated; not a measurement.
{"formula": "U4RuPt", "space_group": "P1", "property": "plasma frequency and Fermi velocity", "method": {"name": "r²SCAN", "program": "The DFT code and BoltzTraP2 26.3.1", "known_error": "In our tests on 28 metals, its plasma frequencies missed the measured ones by 13% in the median and were mostly too high, most of all in the magnets Fe and FeSn, at 1.7 and 2.6 times the measured."}, "notes": ["BoltzTraP2 interpolated the bands from 3451 irreducible k-points. The sums over the Fermi surface are at 300 K, without spin–orbit coupling. The plasma frequency is Drude's, unscreened. All electrons are taken to have one mean free path λ, which isn't calculated. Correlations that make electrons heavier are left out.", "In reality an actinide's 5f bands are much changed by spin–orbit coupling and by correlation, which are left out, so these figures are only a rough guide wherever those bands reach the Fermi level.", "These are the figures of the magnetic order that is given, and can change much with that order.", "The remaining notes are on the crystal's structure and ground state.", "A partly filled 5f shell has several states in r²SCAN, and a calculation can end in one that is up to 0.1 eV per atom above the lowest, with another gap and another ranking of the magnetic orders. In our tests, r²SCAN's volumes for metals with moments on uranium ran from 4% too small to 7% too large.", "DFT can miss strong correlation in the 5f bands of uranium, so the real states at the Fermi level may be quite different.", "r²SCAN can give a metal moments that are too large, or that the real one lacks, and can choose the wrong order."], "caution": "The crystal's structure or ground state is in some doubt; see the notes after the results.", "values": {"plasma_frequency_eV": 1.58, "rms_fermi_velocity_1e5_m_per_s": 1.14, "resistivity_times_mean_free_path_1e-16_ohm_m2": 24.5, "lowest_plasma_frequency_eV": 1.29, "highest_plasma_frequency_eV": 1.85, "resistivity_times_mean_free_path_along_best_axis_1e-16_ohm_m2": 19.1, "resistivity_times_mean_free_path_along_worst_axis_1e-16_ohm_m2": 33.8}, "structure": {"cell": {"a": 4.514, "b": 5.309, "c": 5.378, "alpha": 80.76, "beta": 69.87, "gamma": 78.68}, "sites": [["U", "1a", 0, 0, 0], ["U", "1a", 0.0673, 0.592, 0.5639], ["U", "1a", 0.3193, 0.0169, 0.3219], ["U", "1a", 0.4135, 0.5853, 0.8565], ["Ru", "1a", 0.6501, 0.1045, 0.6682], ["Pt", "1a", 0.7504, 0.4812, 0.2293]], "relaxed_in": "r²SCAN", "starting_structure": "a calculated one from the Alexandria database"}, "ground_state": {"method": "r²SCAN", "program": "dft", "energy_above_hull_meV_per_atom": 51, "magnetic_order": "antiferromagnetic", "kind_of_order_is_decided_in_this_method": false}, "notes_on_the_results": {"notes": ["The plasma frequency is 1.85 eV at 9° from [101], 1.57 at 24° from [1−1−1] and 1.29 at 22° from [01−1], with a root mean square of 1.58. On their own k-mesh, these sums have 1.45 states per eV and atom at the Fermi level.", "The resistivity times λ is 19.1 × 10⁻¹⁶ Ω m² at 10° from [101], 24.8 at 19° from [1−1−1] and 33.8 at 21° from [01−1], with a harmonic mean of 24.5.", "The remaining notes are on the crystal's structure and ground state.", "The ground state's moments on uranium are the spins alone, without the orbital moments that spin–orbit coupling brings. The real moments on uranium, and their order, may be quite different, and in many such metals they vanish.", "The magnetic order is undecided, since the lowest states are too close to rank with confidence."]}, "run_times": {"this_property": ["r²SCAN single point with band energies, 17 runs (12 atoms, 432 k-points, spin-polarised): from 2.5 min (bands at 164 k-points) to 13 min (bands at 320 k-points) on 16 vCPUs (Intel Xeon), summing to 80 min.", "BoltzTraP2, band interpolation and Boltzmann transport, 3 runs (12 atoms, 26 bands): from 6 s (164 irreducible k-points) to 12 s (1,262 irreducible k-points) on 4 vCPUs (Intel Xeon), summing to 26 s.", "BoltzTraP2, band interpolation and Boltzmann transport (12 atoms, 26 bands, 3,451 irreducible k-points): 38 s on 32 vCPUs (AMD EPYC).", "Together these used 22 vCPU-hours."]}}